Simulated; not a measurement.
{"formula": "AuAsS4", "space_group": "P-1", "property": "electric field gradients and quadrupole couplings", "method": {"name": "r²SCAN+rVV10", "program": "dft", "known_error": "These runs use's own PAW data, which differ from the ground state's."}, "notes": ["The gradients are for atoms at rest. Vzz is the tensor's principal value of largest size. A coupling is the size of eQVzz/h, for the isotope's tabulated quadrupole moment Q (Stone, IAEA, INDC(NDS)-0833, 2021). A site's number counts its element's sites in the structure's order.", "Spin–orbit coupling is left out, which can move the gradients at and beside Au. In our tests it moved some heavy elements' by next to nothing, and Bi's in Bi₂Se₃ by over half.", "The remaining notes are on the crystal's structure and ground state.", "The gap in r²SCAN+rVV10 is typically 20 to 30% too narrow, by our tests."], "caution": "The crystal's structure or ground state is in some doubt; see the notes after the results.", "values": {"sites": {"Au1": {"Vzz_1e21_V_per_m2": 14.8, "asymmetry": 0.16, "Vzz_axis": "at 89° to its shortest bond (to S)", "isotope": "197Au", "quadrupole_coupling_size_MHz": 196, "highest_NQR_line_MHz": 98.4}, "Au2": {"Vzz_1e21_V_per_m2": 13.2, "asymmetry": 0.24, "Vzz_axis": "at 87° to its shortest bond (to S)", "isotope": "197Au", "quadrupole_coupling_size_MHz": 175, "highest_NQR_line_MHz": 88.1}, "As": {"Vzz_1e21_V_per_m2": -3.86, "asymmetry": 0.44, "isotope": "75As", "quadrupole_coupling_size_MHz": 29.1, "highest_NQR_line_MHz": 15.0}, "S1": {"Vzz_1e21_V_per_m2": -21.2, "asymmetry": 0.63, "isotope": "33S", "quadrupole_coupling_size_MHz": 35.5, "highest_NQR_line_MHz": 18.9}, "S2": {"Vzz_1e21_V_per_m2": -21.1, "asymmetry": 0.57, "isotope": "33S", "quadrupole_coupling_size_MHz": 35.5, "highest_NQR_line_MHz": 18.7}, "S3": {"Vzz_1e21_V_per_m2": -21.2, "asymmetry": 0.61, "isotope": "33S", "quadrupole_coupling_size_MHz": 35.6, "highest_NQR_line_MHz": 18.8}, "S4": {"Vzz_1e21_V_per_m2": -21.2, "asymmetry": 0.58, "isotope": "33S", "quadrupole_coupling_size_MHz": 35.5, "highest_NQR_line_MHz": 18.7}}}, "structure": {"cell": {"a": 5.784, "b": 7.129, "c": 7.986, "alpha": 77.35, "beta": 90.83, "gamma": 80.56}, "sites": [["Au", "1a", 0, 0, 0], ["Au", "1h", 0.5, 0.5, 0.5], ["As", "2i", 0.2186, 0.7371, 0.7477], ["S", "2i", 0.1064, 0.2509, 0.1194], ["S", "2i", 0.1883, 0.7654, 0.4708], ["S", "2i", 0.3332, 0.9794, 0.833], ["S", "2i", 0.4632, 0.4594, 0.7987]], "relaxed_in": "r²SCAN+rVV10", "starting_structure": "a calculated one from the Alexandria database"}, "ground_state": {"method": "r²SCAN+rVV10", "program": "dft", "energy_above_hull_meV_per_atom": 110, "magnetic_order": "none"}, "notes_on_the_results": {"notes": ["By Löwdin's projections in the DFT code, Au1's d orbitals hold 9.36 electrons, and dxy + dx²−y² − (dxz + dyz)/2 − dz² is −0.48, with z along the axis of Vzz; Au2's d orbitals hold 9.36 electrons, and dxy + dx²−y² − (dxz + dyz)/2 − dz² is −0.49, with z along the axis of Vzz. These counts move charge from anions to cations, so they compare only between sites with like neighbours, and to about 0.03 electron. A positive imbalance makes Vzz more positive, but uneven p orbitals, which aren't counted, often outweigh it.", "The gradient at Au1 and Au2 is less sure than the known error says. Those of linear gold(I) were 11 to 38% too small, and those of square-planar gold(III) up to 1.9 mm/s off, most of all where the measured one is near zero.", "The remaining notes are on the crystal's structure and ground state.", "The crystal's relaxation moved far from the starting structure."]}, "run_times": {"this_property": ["r²SCAN+rVV10 single point with electric field gradients (12 atoms, 140 k-points): 50 s on 4 vCPUs (Intel Xeon).", "r²SCAN+rVV10 single point (12 atoms, 140 k-points): 18 s on 16 vCPUs (AMD EPYC).", "Together these used 8.1 vCPU-minutes."]}}